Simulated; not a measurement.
{"formula": "Fe6IrPt5", "space_group": "Immm", "property": "altermagnetism and spin splitting", "method": {"name": "r²SCAN", "program": "dft", "known_error": "Its classing of a given order agreed with a second analysis for all 137 antiferromagnets in our tests, so it is as sure as the calculated order and structure."}, "notes": ["The values leave out spin–orbit coupling.", "The remaining notes are on the crystal's structure and ground state.", "r²SCAN puts the magnetic metals Cr, Fe and Co too low in energy beside many of their compounds, so one that has been made can seem unstable, most of all where that element is among its competing phases.", "r²SCAN can give a metal moments that are too large, or that the real one lacks, and can choose the wrong order."], "structure": {"cell": {"a": 3.927, "b": 7.166, "c": 11.784}, "sites": [["Fe", "4g", 0, 0.2451, 0], ["Fe", "8l", 0, 0.2524, 0.3346], ["Ir", "2b", 0, 0.5, 0.5], ["Pt", "2c", 0.5, 0.5, 0], ["Pt", "4i", 0, 0, 0.167], ["Pt", "4j", 0.5, 0, 0.3339]], "relaxed_in": "r²SCAN", "starting_structure": "a calculated one from the Alexandria database"}, "values": {"is_altermagnet": false, "largest_spin_moment_within_a_sphere_μB": 3.33, "best_other_order_less_best_altermagnet_meV_per_magnetic_atom": -108}, "ground_state": {"method": "r²SCAN", "program": "dft", "energy_above_hull_meV_per_atom": 13, "magnetic_order": "antiferromagnetic"}, "notes_on_the_results": {"notes": ["In the calculated order, spins are opposed in all of the Fe1–Fe2 pairs at 2.77 Å and in all of the Fe2–Fe2 pairs at 2.80 Å. An element's sites are numbered as they come in the structure. The real crystal's pattern can be another.", "It isn't an altermagnet, since an inversion takes one spin's atoms to the other's, which makes the two spins' bands the same at every k-point. Of the orders that were searched, the best altermagnet lies 108 meV per Fe higher. That compares the best order of each sort on the structure and k-points of the search's rougher runs, and so leaves out what each gains by relaxing."]}}